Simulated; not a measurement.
{"formula": "C12H10Cl2HgN2O4", "space_group": "P-1", "property": "Bader charges", "method": {"name": "r²SCAN+rVV10, with Bader's analysis of the density", "program": "our DFT code", "known_error": "In our tests on over 100 crystals, our DFT code's and VASP's mean charges of an element differed by 0.01 e in the median, and by about 0.3 e at most, in perchlorates, where our DFT code's match a calculation with all the electrons."}, "notes": ["Sites are numbered by element in the order of the structure's list, and are given only where an element's atoms differ by 0.05 e or more.", "A Bader charge is not an oxidation state: in a salt it's usually smaller, and in an alloy it also counts how the atoms share the space.", "Our own script averages the atoms' charges, and gives any maximum of the density on a bond between two like atoms of a non-metal or metalloid to those atoms.", "The values leave out spin–orbit coupling.", "The remaining notes are on the crystal's structure and ground state.", "The gap in r²SCAN+rVV10 is typically 20 to 30% too narrow, by our tests."], "values": {"mean_charges_e": {"N": -1.3, "H": 0.23, "Hg": 0.98, "C": 0.46, "O": -1.24, "Cl": -0.59}, "charges_of_unlike_sites_e": {"H1": 0.11, "H2": 0.15, "H3": 0.1, "H4": 0.14, "H5": 0.66, "C1": -0.03, "C2": 0.55, "C3": 0.0, "C4": 0.58, "C5": -0.01, "C6": 1.65}, "mean_basin_volumes_Å3": {"N": 13.4, "H": 5.0, "Hg": 19.1, "C": 9.3, "O": 17.6, "Cl": 29.3}}, "structure": {"cell": {"a": 3.726, "b": 6.483, "c": 14.311, "alpha": 98.81, "beta": 96.02, "gamma": 96.58}, "sites": [["N", "2i", 0.063, 0.22, 0.1547], ["H", "2i", 0.0647, 0.5219, 0.4089], ["H", "2i", 0.1355, 0.5282, 0.8958], ["H", "2i", 0.1411, 0.3217, 0.7345], ["H", "2i", 0.2606, -0.0189, 0.2154], ["H", "2i", 0.388, 0.1484, 0.536], ["Hg", "1a", 0, 0, 0], ["C", "2i", 0.0641, 0.4381, 0.3373], ["C", "2i", 0.0455, 0.5891, 0.8322], ["C", "2i", 0.0484, 0.475, 0.7417], ["C", "2i", 0.1728, 0.1354, 0.2299], ["C", "2i", 0.1786, 0.2391, 0.3228], ["C", "2i", 0.3113, 0.1338, 0.4012], ["O", "2i", 0.2777, 0.2293, 0.4871], ["O", "2i", 0.4463, 0.9683, 0.386], ["Cl", "2i", 0.4667, 0.7672, 0.0681]], "relaxed_in": "r²SCAN+rVV10", "starting_structure": "a measured one from the Crystallography Open Database"}, "ground_state": {"method": "r²SCAN+rVV10", "program": "our DFT code", "energy_above_hull_meV_per_atom": 214, "magnetic_order": "none"}, "notes_on_the_results": {"notes": ["The remaining notes are on the crystal's structure and ground state.", "Its volume ends 7% smaller than in the measured structure from which it began. The calculation leaves out thermal and zero-point expansion."]}, "run_times": {"this_property": ["Our DFT code, r²SCAN+rVV10 single point with Bader charges (31 atoms, 140 k-points): 24 s on 16 vCPUs (AMD EPYC)."]}}